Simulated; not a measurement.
{"formula": "La6AuAl2", "space_group": "P-62m", "property": "Bader charges", "method": {"name": "r²SCAN, with Bader's analysis of the density", "program": "our DFT code", "known_error": "In our tests on over 100 crystals, our DFT code's and VASP's mean charges of an element differed by 0.01 e in the median, and by about 0.3 e at most, in perchlorates, where our DFT code's match a calculation with all the electrons."}, "notes": ["A Bader charge is not an oxidation state: in a salt it's usually smaller, and in an alloy it also counts how the atoms share the space.", "Our own script averages the atoms' charges, and gives any maximum of the density on a bond between two like atoms of a non-metal or metalloid to those atoms.", "Electrons between the atoms, as in an electride, count as an atom's unless the density has a maximum there.", "The values leave out spin–orbit coupling."], "caution": "The crystal's structure or ground state is in some doubt; see the notes after the results.", "values": {"mean_charges_e": {"La": 0.8, "Au": -1.89, "Al": -1.45}, "mean_basin_volumes_Å3": {"La": 29.3, "Au": 33.4, "Al": 34.6}}, "structure": {"cell": {"a": 9.041, "c": 3.931}, "sites": [["La", "3f", 0.403, 0, 0], ["La", "3g", 0.7359, 0, 0.5], ["Au", "1a", 0, 0, 0], ["Al", "2d", "1/3", "2/3", 0.5]], "relaxed_in": "r²SCAN", "starting_structure": "a calculated one from the Alexandria database"}, "ground_state": {"method": "r²SCAN", "program": "our DFT code", "energy_above_hull_meV_per_atom": 62, "magnetic_order": "ferromagnetic", "kind_of_order_is_decided_in_this_method": false}, "notes_on_the_results": {"notes": ["The remaining notes are on the crystal's structure and ground state.", "The magnetic order is undecided, since the lowest states are too close to rank with confidence. DFT often gives a metal weak moments that the real one lacks, so this one's may not be real.", "In its magnetic order, a distortion shifts atoms by up to 0.02 Å, which is averaged out in the structure that is given."]}, "run_times": {"this_property": ["Our DFT code, r²SCAN single point with Bader charges (9 atoms, 468 k-points, spin-polarised): 8.7 min on 16 vCPUs (AMD EPYC)."]}}